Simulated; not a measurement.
{"formula": "HfRh", "space_group": "Pm-3m", "property": "the elastic constants, and the bulk, shear and Young's moduli, in a hybrid", "method": {"name": "small strains in a hybrid, starting from the crystal as relaxed in r²SCAN0", "program": "dft", "run_in": "r²SCAN0", "in_general": "The crystal is strained slightly along each independent direction, in the hybrid that relaxed it and its own magnetic order. Each cell's atoms are relaxed on a coarse k-mesh, and r²SCAN's change of stress on a fine one corrects for that, except in a magnetic or correlated insulator, or where a strain nearly closes r²SCAN's gap. The moduli are Hill's means at 0 K. The DFT code relaxes the crystal and each strained cell's atoms, and gives the stresses. Our own scripts combine them and fit the constants."}, "caution": "Some of these results are doubtful; see the notes after them.", "structure": {"cell": {"a": 3.266}, "sites": [["Hf", "1a", 0, 0, 0], ["Rh", "1b", 0.5, 0.5, 0.5]], "relaxed_in": "r²SCAN0", "starting_structure": "a measured one from the Crystallography Open Database"}, "values": {"bulk_modulus_in_GPa": 176, "shear_modulus_in_GPa": 81, "Young's_modulus_in_GPa": 210}, "notes_on_the_results": {"notes": ["The DFT code strained the relaxed crystal in r²SCAN0. Its largest moment is 0.91 μB. Its stresses are corrected for a coarse k-mesh by runs of r²SCAN. r²SCAN has next to no gap there, so that correction is rough. With unscreened exchange a metal's shear constants may be further off. HSE06 is poor for d metals. In a magnetic alloy or element, r²SCAN0 has several states of the d orbitals, and one of lower symmetry may lie below this one. In our tests in HSE06 one did in four of eight such metals, by 0.04 to 0.21 eV per atom.", "Elastic constants in GPa (atoms relaxed under strains of about 2%): C₁₁ = 287, C₁₂ = 121, C₄₄ = 78.8.", "A polycrystal, by Hill's mean: bulk modulus 176 GPa, shear modulus 80.5 GPa, Young's modulus 210 GPa, Poisson's ratio 0.30.", "With 2,048 k-points on the coarse mesh in place of 1,372, the bulk and shear moduli are 182 and 85.3 GPa, and single strains' stiffnesses move by up to 19%.", "Held at the hybrid's lattice and not its own, and with its atoms relaxed, r²SCAN gives a bulk modulus of 181 GPa and a shear modulus of 20.7 GPa."], "on_the_method": {"caveats": ["The DFT code strained the relaxed crystal in r²SCAN0. Its largest moment is 0.91 μB. Its stresses are corrected for a coarse k-mesh by runs of r²SCAN.", "With 2,048 k-points on the coarse mesh in place of 1,372, the bulk and shear moduli are 182 and 85.3 GPa, and single strains' stiffnesses move by up to 19%.", "r²SCAN has next to no gap there, so that correction is rough. With unscreened exchange a metal's shear constants may be further off. HSE06 is poor for d metals. In a magnetic alloy or element, r²SCAN0 has several states of the d orbitals, and one of lower symmetry may lie below this one. In our tests in HSE06 one did in four of eight such metals, by 0.04 to 0.21 eV per atom."]}}, "run_times": {"this_calculation": ["r²SCAN relaxation in a fixed cell for the elastic constants, 6 runs (2 atoms, 25×25×25 k-mesh, spin-polarised, 1 step): 11 s to 1.7 min each on 16 vCPUs, summing to 4.7 min.", "r²SCAN0 relaxation in a fixed cell for the elastic constants, 3 runs (2 atoms, 1,372 k-points, spin-polarised, 1 step): 3.9 to 14 min each on 16 vCPUs, summing to 24 min.", "r²SCAN single point for the elastic constants, 12 runs (2 atoms, spin-polarised): from 7 s (1,372 k-points) to 57 s (25×25×25 k-mesh) on 4 vCPUs, summing to 5.7 min.", "r²SCAN single point for the elastic constants, 4 runs (2 atoms, 25×25×25 k-mesh, spin-polarised): 34 to 46 s each on 16 vCPUs, summing to 2.8 min.", "r²SCAN0 single point for the elastic constants, 2 runs (2 atoms, 2,048 k-points, spin-polarised): 19 to 28 min each on 16 vCPUs.", "Together these used 21 vCPU-hours."]}}